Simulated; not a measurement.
{"formula": "LaNbO3(TeO3)", "space_group": "P-1", "property": "dielectric response", "method": {"name": "r²SCAN perturbation theory, at 0 K", "program": "dft", "known_error": "In our tests against measurements, in r²SCAN, electronic permittivities under 5, in transition metals' compounds, were typically 10% off (4 crystals), and static ones under 20 were 4% off (85, mostly measured at room temperature)."}, "notes": ["The indices and the reflectance, at normal incidence, hold well below the gap and above the vibrations, and the polarisability is by Clausius and Mossotti's relation. A single permittivity is a mean over directions, and the single index and the reflectance follow from the mean electronic permittivity. The principal indices are listed lowest first, and the birefringence is their spread.", "Tensors have x along a and y in the plane of a and b, and a Born tensor is that of the atom at its site's listed position, with a row for each direction of the field. An element's sites are numbered in the structure's order.", "The listed frequencies are harmonic, at Γ and transverse, with each degenerate set given once. Stability away from Γ wasn't calculated.", "The values leave out spin–orbit coupling.", "The remaining notes are on the crystal's structure and ground state.", "In a wide-gap oxide of Ti, V, Nb, Ta, Mo or W, the gap in r²SCAN is typically 0 to 15% below the measured edge of absorption, by our tests."], "values": {"static_permittivity": 17.7, "electronic_permittivity": 4.46, "ionic_permittivity": 13.2, "refractive_index": 2.11, "principal_refractive_indices": [2.039, 2.111, 2.185], "birefringence": 0.146, "reflectance_below_the_gap": 0.128, "electronic_polarisability_Å3_per_formula_unit": 16.8, "static_permittivity_tensor": [[15.1, 0.8, -1.7], [0.8, 24.1, -0.5], [-1.7, -0.5, 13.9]], "electronic_permittivity_tensor": [[4.46, -0.02, -0.01], [-0.02, 4.77, 0.04], [-0.01, 0.04, 4.16]], "born_charges_e": [{"site": "La1", "mean": 4.78, "tensor": [[4.3, -0.29, 0.09], [-0.11, 4.99, 0.02], [-0.36, 0.13, 5.04]]}, {"site": "La2", "mean": 4.32, "tensor": [[4.21, -0.02, -0.2], [-0.13, 4.42, -0.25], [0.05, -0.25, 4.32]]}, {"site": "Nb1", "mean": 6.01, "tensor": [[6.0, -0.23, -0.21], [-0.05, 6.79, 0.1], [-0.38, 0.26, 5.25]]}, {"site": "Nb2", "mean": 5.96, "tensor": [[5.93, 0.15, -0.52], [-0.1, 6.87, -0.11], [-0.34, -0.03, 5.07]]}, {"site": "Te1", "mean": 3.8, "tensor": [[3.71, 0.07, 0.54], [0.05, 4.32, 0.15], [0.33, -0.16, 3.37]]}, {"site": "Te2", "mean": 4.08, "tensor": [[4.48, 0.18, 0.01], [0.13, 4.71, 0.42], [0.34, 0.43, 3.06]]}, {"site": "O1", "mean": -2.26, "tensor": [[-2.92, 0.58, 0.11], [0.99, -2.76, 0.01], [-0.05, 0.54, -1.09]]}, {"site": "O2", "mean": -2.28, "tensor": [[-3.22, -0.74, 0.17], [-1.1, -2.64, -0.1], [-0.15, -0.58, -0.99]]}, {"site": "O3", "mean": -2.24, "tensor": [[-3.04, -0.25, 0.84], [-0.12, -1.68, -0.07], [0.23, 0.01, -2.01]]}, {"site": "O4", "mean": -2.25, "tensor": [[-1.8, 0.17, -0.56], [0.06, -1.97, 0.02], [0.05, 0.02, -2.99]]}, {"site": "O5", "mean": -2.87, "tensor": [[-2.27, -0.01, 0.14], [0.18, -5.35, -0.06], [0.17, -0.11, -0.97]]}, {"site": "O6", "mean": -2.22, "tensor": [[-0.88, 0.07, 0.23], [0.08, -1.71, -1.09], [0.2, -1.04, -4.05]]}, {"site": "O7", "mean": -2.14, "tensor": [[-0.99, 0.04, -0.14], [-0.01, -1.49, 0.99], [-0.19, 0.84, -3.93]]}, {"site": "O8", "mean": -2.38, "tensor": [[-1.76, -0.6, -0.64], [-0.57, -3.04, -0.95], [-0.44, -0.42, -2.34]]}, {"site": "O9", "mean": -2.3, "tensor": [[-2.15, 0.69, -0.5], [0.66, -2.82, 0.68], [-0.29, 0.26, -1.94]]}, {"site": "O10", "mean": -2.73, "tensor": [[-1.38, -0.03, -0.33], [-0.11, -4.72, -0.07], [-0.24, -0.04, -2.11]]}, {"site": "O11", "mean": -2.69, "tensor": [[-3.84, -0.36, 0.72], [-0.52, -1.95, 0.16], [0.72, -0.05, -2.28]]}, {"site": "O12", "mean": -2.59, "tensor": [[-4.37, 0.59, 0.26], [0.68, -1.97, 0.15], [0.35, 0.18, -1.42]]}], "infrared_active_frequencies_cm-1": [76, 83, 99, 113, 118, 124, 129, 135, 141, 156, 159, 164, 178, 181, 186, 195, 205, 208, 212, 221, 232, 236, 240, 269, 280, 302, 314, 316, 322, 336, 342, 349, 363, 373, 403, 410, 429, 447, 460, 479, 574, 589, 616, 633, 645, 696, 715, 730, 787, 863, 896], "permittivity_that_each_adds": [0.49, 0.12, 0.13, 0.17, 0.52, 0.53, 0.41, 0.18, 0.62, 0.08, 0.14, 0.28, 0.67, 0.77, 0.2, 0.05, 0.12, 0.69, 0.06, 1.42, 0.68, 0.22, 0.18, 0.21, 0.28, 0.39, 0.11, 0.16, 0.18, 0.05, 0.07, 0.03, 0.0, 0.15, 0.16, 0.25, 0.08, 0.3, 0.15, 0.84, 0.09, 0.2, 0.15, 0.18, 0.08, 0.17, 0.01, 0.09, 0.01, 0.01, 0.11], "other_optical_frequencies_cm-1": [65, 68, 80, 90, 98, 105, 109, 114, 119, 124, 136, 145, 148, 163, 170, 176, 185, 190, 196, 203, 219, 221, 225, 245, 255, 268, 282, 297, 308, 311, 326, 329, 333, 349, 357, 365, 382, 391, 412, 426, 445, 455, 482, 577, 597, 631, 639, 659, 689, 713, 736, 767, 861, 883], "highest_polar_longitudinal_frequency_cm-1": 946}, "structure": {"cell": {"a": 6.809, "b": 7.438, "c": 10.794, "alpha": 79.73, "beta": 77, "gamma": 89.73}, "sites": [["La", "2i", 0.1712, 0.2157, 0.1546], ["La", "2i", 0.2609, 0.36, 0.4949], ["Nb", "2i", 0.315, 0.0443, 0.8027], ["Nb", "2i", 0.3263, 0.5399, 0.8002], ["Te", "2i", 0.1696, 0.7011, 0.2003], ["Te", "2i", 0.236, 0.87, 0.4977], ["O", "2i", 0.0004, 0.1011, 0.7875], ["O", "2i", 0.0072, 0.4803, 0.8197], ["O", "2i", 0.0319, 0.1786, 0.4043], ["O", "2i", 0.1056, 0.6268, 0.3836], ["O", "2i", 0.2132, 0.7848, 0.8179], ["O", "2i", 0.2494, 0.0662, 0.969], ["O", "2i", 0.318, 0.4457, 0.9642], ["O", "2i", 0.3185, 0.0418, 0.5895], ["O", "2i", 0.3485, 0.6509, 0.5731], ["O", "2i", 0.3564, 0.3148, 0.7193], ["O", "2i", 0.3956, 0.3897, 0.2583], ["O", "2i", 0.4155, 1.002, 0.2194]], "relaxed_in": "r²SCAN", "starting_structure": "a measured one from the Crystallography Open Database"}, "ground_state": {"method": "r²SCAN", "program": "dft", "energy_above_hull_meV_per_atom": 0, "magnetic_order": "none"}, "notes_on_the_results": {"notes": ["Of the 13.2 that the ions add to the mean permittivity, 1.42 comes from the vibration at 221 cm⁻¹ (kinetic energy 84% O). The lowest vibration that adds 0.1 or more is at 76 cm⁻¹ (48% La, 23% Te, 16% O and 13% Nb), and adds 0.49. The polar vibrations' mean frequency, weighted by what each adds and taken over inverse squares, is 175 cm⁻¹.", "The lowest optical vibration's kinetic energy is 31% Nb, 30% La, 21% O and 18% Te, and the highest one's 90% O.", "The structure's symmetry forbids piezoelectricity."]}, "run_times": {"this_property": ["r²SCAN DFPT Γ-point phonons, permittivity and Born charges with their ground state (36 atoms, 24 k-points, 128-point k-mesh for the field's response in a reduced basis): 2.1 h on 16 vCPUs (AMD EPYC)."]}}